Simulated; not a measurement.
{"formula": "Ta3Fe8In", "space_group": "P3m1", "property": "magnetocrystalline anisotropy and orbital moments", "method": {"name": "r²SCAN with spin–orbit coupling, in the projected form, by second variation, summed by tetrahedra, without the spins' canting", "program": "dft", "known_error": "On 20 ferromagnetic metals in our tests, given their measured structures and orders, it had the measured easy direction for 16 and the anisotropy constant within a factor of two for 10, but another order can reverse its sign. r²SCAN has no unique form for spins that can tilt. On 60 random magnets with small cells, in the DFT code but with smearing, older PAW data and coarser k-meshes, the spin–orbit part in its multicollinear form, which we trust less, differed from the projected form's by a median of 21%, and had the other sign for 6."}, "notes": ["The anisotropy field is 2K/M, the magnetic hardness is √(K/μ₀M²), and the bound on the energy product is for a coercivity as large as that field.", "With so heavy an element, second variation can be a third off a self-consistent result.", "The anisotropy is for 0 K, and includes the dipolar energy. We haven't tested the orbital moments against measurements.", "An element's sites are numbered as they come in the structure.", "The remaining notes are on the crystal's structure and ground state.", "r²SCAN puts the magnetic metals Cr, Fe and Co too low in energy beside many of their compounds, so one that has been made can seem unstable, most of all where that element is among its competing phases.", "r²SCAN can give a metal moments that are too large, or that the real one lacks, and can choose the wrong order."], "structure": {"cell": {"a": 4.878, "c": 7.935}, "sites": [["Ta", "1a", 0, 0, 0], ["Ta", "1a", 0, 0, 0.3765], ["Ta", "1b", "1/3", "2/3", 0.4952], ["Fe", "1c", "2/3", "1/3", 0.4353], ["Fe", "1c", "2/3", "1/3", 0.9362], ["Fe", "3d", 0.4976, 0.5024, 0.1898], ["Fe", "3d", 0.8351, 0.1649, 0.6821], ["In", "1b", "1/3", "2/3", 0.8745]], "relaxed_in": "r²SCAN", "starting_structure": "a calculated one, made by putting other elements into a structure from the Materials Project or the Crystallography Open Database and relaxing it with the learned potential PET-OMat"}, "values": {"anisotropy_constant_MJ_per_m3": 0.56, "anisotropy_energy_meV_per_magnetic_atom": 0.072, "easy_axis": "c", "direction_is_clear_of_the_k_point_error": true, "anisotropy_field_T": 1.2, "magnetic_hardness_parameter": 0.73, "bound_on_the_energy_product_kJ_per_m3": 265, "spin_magnetisation_T": 1.15, "orbital_moments_μB": {"spins along c": {"Ta1": -0.04, "Ta2": -0.005, "Ta3": -0.033, "Fe1": 0.076, "Fe2": 0.078, "Fe3": 0.056, "Fe4": 0.056}, "spins along a": {"Ta1": -0.037, "Ta2": -0.012, "Ta3": -0.026, "Fe1": 0.048, "Fe2": 0.059, "Fe3": 0.067, "Fe4": 0.065}}}, "ground_state": {"method": "r²SCAN", "program": "dft", "energy_above_hull_meV_per_atom": 23, "magnetic_order": "ferrimagnetic"}, "notes_on_the_results": {"notes": ["Spin–orbit coupling is added to the collinear state by second variation. In r²SCAN the spin moments within atomic spheres are Ta1 −0.68, Ta2 −0.41, Ta3 −0.53, Fe1 2.47, Fe2 2.54, Fe3 2.39, Fe4 2.45, In −0.07 μB. The magnetic atoms are taken to be those of Fe1, Fe2, Fe3 and Fe4.", "The easy axis is c. Spins at right angles to it, along a, cost 0.072 meV per magnetic atom more, so K = 0.56 MJ/m³, to within about 0.15 from the k-points and how they are summed.", "In meV per magnetic atom, the energy along a less that along c is made of +0.0313 from spin–orbit coupling in second variation with smearing, +0.0391 from removing the smearing and +0.0016 from the dipolar fields between the atoms (without a sample's shape). Half the change in each element's spin–orbit energy is Ta −0.0145, Fe +0.0161, In −0.0060. That splits what two elements cause together equally between them, and would add up to the first part if second order were exact. Here the shares add up to −0.0043, which is far from it, so they are at best a rough guide to which element causes the anisotropy.", "Orbital moments are means over a site's atoms, projected on orthogonalised (Löwdin) atomic orbitals, in second variation, and positive where parallel to the atom's spin.", "The dipolar part is summed over the spin density of the run without spin–orbit coupling. It leaves out each atom's field on itself, taking an atom to be all the points that lie nearest to it.", "In its projected form, r²SCAN sees the spin density only along the direction that is being tested, so a tilt of the spins away from that direction has no exchange field. Symmetry lets the spins cant when they lie along some of these directions. The projected form leaves out the energy of that canting, which can exceed the whole anisotropy, and reverse its sign.", "By the DFT code's own check, second variation's spin–orbit part may be off even in sign, through terms of higher order in the coupling or too coarse a k-mesh.", "The finest k-mesh has 7,776 points. The directions' energies are summed on it by tetrahedra, which have no smearing but converge more slowly with the k-mesh. The density, the spin and orbital moments and the elements' shares have a Gaussian smearing of 0.1 eV. The PAW data and the cutoff, of 561 eV, are the defaults of the DFT code."]}, "run_times": {"this_property": ["r²SCAN single point (12 atoms, 288 k-points, spin-polarised): 34 s on 8 vCPUs (Intel Xeon).", "NumPy and SciPy, dipolar sum over the spin density: 5 s on 8 vCPUs (Intel Xeon).", "r²SCAN single point with force-theorem magnetic anisotropy, continued from the converged state, 2 runs (12 atoms, 288 k-points, spin-polarised): 6.1 min (2,304-point k-mesh for the non-self-consistent bands) and 15 min (7,776-point k-mesh for the non-self-consistent bands) on 8 vCPUs (Intel Xeon).", "Together these used 3.0 vCPU-hours."]}}